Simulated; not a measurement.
{"formula": "Li3AgPu2S6", "space_group": "C2/m", "property": "refractive index and optical absorption", "method": {"name": "r²SCAN by independent particles, moved to HSE06's gap, without excitons, local fields, phonons or spin–orbit coupling", "program": "dft", "known_error": "We have no test on magnets, and in our tests on 54 other crystals with direct gaps over 1.2 eV, it missed the refractive index measured below the gap by 3% on average."}, "notes": ["Spin–orbit coupling, which is left out, splits a partly filled f shell, and may change the gap and this spectrum markedly.", "The onsets share the error of HSE06's gap. We have no test on such magnets, and in our tests on four magnetic dioxides of actinides HSE06 missed the measured gap by 0.3 eV on average.", "Coordinates of k are in the reciprocal axes of the conventional cell.", "The remaining notes are on the crystal's structure and ground state.", "A partly filled 5f shell has several states in r²SCAN, and a calculation can end in one that is up to 0.1 eV per atom above the lowest, with another gap and another ranking of the magnetic orders.", "r²SCAN puts the filled 5f levels of plutonium too high and the empty ones too low, so the real gap may be much wider than r²SCAN's.", "r²SCAN can choose the wrong magnetic order, or give one to a crystal that really has none."], "caution": "Some of these results are doubtful; see the notes after them.", "structure": {"cell": {"a": 6.694, "b": 11.711, "c": 6.558, "beta": 110.42}, "sites": [["Li", "2a", 0, 0, 0], ["Li", "4g", 0, 0.3371, 0], ["Ag", "2d", 0, 0.5, 0.5], ["Pu", "4h", 0, 0.166, 0.5], ["S", "4i", 0.2362, 0, 0.7583], ["S", "8j", 0.2436, 0.1736, 0.2506]], "relaxed_in": "r²SCAN", "starting_structure": "a calculated one from the Alexandria database"}, "values": {"refractive_index_at_long_wavelengths": 2.89, "electronic_permittivity": 8.33, "refractive_index_at_589_nm": 2.51, "refractive_index_at_589_nm_by_polarisation": {"along b": 2.34, "at 3° from a": 2.7, "nearly perpendicular to the ab plane": 2.58}, "birefringence_at_long_wavelengths": 0.489, "birefringence_at_589_nm": 0.36, "abbe_number": null, "onset_of_direct_absorption_at_1_per_μm_eV": 1.35, "onset_above_band_gap_eV": 0.31, "onset_of_direct_absorption_at_10_per_μm_eV": 1.46, "direct_absorption_at_589_nm_per_μm": 23, "efficiency_of_an_ideal_solar_cell_0.5_μm_thick_by_direct_absorption_percent": 23.8}, "ground_state": {"method": "r²SCAN", "program": "dft", "energy_above_hull_meV_per_atom": 7, "magnetic_order": "ferromagnetic"}, "notes_on_the_results": {"notes": ["Every transition is moved up by 0.85 eV, which makes the least direct gap 1.29 eV, as in HSE06. The band gap in HSE06 is 1.04 eV, and without phonons nothing is absorbed between the two.", "The transition across r²SCAN's least direct gap, at the zone-boundary point k = (0, 1, 0.5), is forbidden or nearly so: its Kane energy 2|p|²/m is under 0.01 eV. The first transition at that point whose mean Kane energy is 1 eV or more lies 2.67 eV higher.", "The polarisations' onsets lie close together: their spread, from where one reaches 1 per μm to where all do, is 0.04 eV.", "Up to 8 eV, the mean ε₂, smoothed by 0.1 eV, has peaks of 7.9 at 1.8 eV, 3.2 at 3.2 eV, 6.0 at 4.3 eV and 5.7 at 6.2 eV.", "Light of 589 nm lies above the direct gap, so the index there is the real part of a complex one, which we haven't tested and which can change fast with the wavelength. The mean index doesn't rise from 656 nm to 486, where it is 2.65 and 2.32, so it has no Abbe number.", "Sunlight (AM1.5G) offers 46.1 mA/cm² above the band gap of 1.04 eV, of which a film 500 nm thick on a mirror, with no reflection at its front, absorbs 34.8 by direct transitions. With only the radiative loss of a perfect absorber with that gap, a film's efficiency would be 23.8%. That is as uncertain as the absorption near the edge.", "The shift exceeds the gap that it corrects, so the strength of the absorption near the edge is uncertain. Where that absorption is strong, the index is uncertain too, even at long wavelengths. In a magnet one shift for all transitions is crude, and those within an ion's own shell, which colour many such crystals, are missing. With Pu, spin–orbit coupling could lower the edge by anything from almost nothing to about 1.2 eV, and no value from this spectrum is corrected for that. If p, d or f levels of Pu form a band edge, spin–orbit coupling mixes them, which can brighten a weak or forbidden transition, though not one that parity forbids. r²SCAN misplaces the f levels of Pu, so the transitions from or to them are unreliable.", "The remaining notes are on the crystal's structure and ground state.", "The ground state's moments on plutonium are the spins alone, without the orbital moments that spin–orbit coupling brings. The real moments on plutonium, and their order, may be quite different, or they may vanish."]}, "run_times": {"this_property": ["HSE06 single point with band energies, 2 runs (12 atoms, 36 k-points, bands at 6 k-points, spin-polarised): 7.1 to 9.0 min each on 16 vCPUs (Intel Xeon).", "PBEsol+U single point, 3 runs (12 atoms, 18 k-points, spin-polarised): 6 to 35 s each on 4 vCPUs (Intel Xeon), summing to 61 s.", "PBEsol+U search for the lowest filling of the orbitals (12 atoms, 18 k-points, spin-polarised, light settings): 45 s on 4 vCPUs (Intel Xeon).", "r²SCAN single point with independent-particle optics, 2 runs (12 atoms, 192 k-points, spin-polarised): 73 s (1 k-point for the optics, 39 empty bands) and 13 min (71 empty bands, k·p interpolation between the k-points) on 16 vCPUs (Intel Xeon).", "Together these used 8.1 vCPU-hours."]}}